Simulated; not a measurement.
{"formula": "Cs2CeBr2Cl4", "space_group": "I4/mmm", "property": "band gap", "method": {"name": "HSE06, without phonons or spin–orbit coupling, but for the values that name the coupling", "program": "dft", "known_error": "In our three tests on gaps that end in an empty f level, HSE06 without spin–orbit coupling lay 0 to 1.1 eV above the measured optical gap."}, "notes": ["The change that spin–orbit coupling makes to the gap is from HSE06 made self-consistent with it.", "Coordinates of k are in the reciprocal axes of the conventional cell."], "structure": {"cell": {"a": 7.586, "c": 10.575}, "sites": [["Cs", "4d", 0, 0.5, 0.25], ["Ce", "2a", 0, 0, 0], ["Br", "4e", 0, 0, 0.2622], ["Cl", "8h", 0.244, 0.244, 0]], "relaxed_in": "r²SCAN+rVV10", "starting_structure": "a calculated one from the Alexandria database"}, "values": {"band_gap_eV": 2.88, "gap_type": "indirect, but nearly direct", "valence_top_at": "Γ", "conduction_bottom_at": "zone-boundary point k = (0.5, 0, 0.5)", "least_direct_gap_eV": 2.91, "least_direct_gap_at": "Γ", "band_gap_with_spin_orbit_eV": 2.65, "gap_type_with_spin_orbit": "indirect", "conduction_bottom_with_spin_orbit_at": "near k = (0, 0, 0.67)", "least_direct_gap_with_spin_orbit_eV": 2.7}, "ground_state": {"method": "r²SCAN+rVV10", "program": "dft", "energy_above_hull_meV_per_atom": 7, "band_gap_eV": 1.62, "magnetic_order": "none"}, "run_times": {"this_property": ["HSE06 single point with band energies (9 atoms, 3×3×3 k-mesh, bands at 5 k-points): 60 s on 16 vCPUs (AMD EPYC).", "r²SCAN+SOC single point with band energies (9 atoms, 3×3×3 k-mesh, with a search for the band edges over many further k-points): 7 s on 16 vCPUs (Intel Xeon).", "HSE06+SOC single point with band energies (9 atoms, 3×3×3 k-mesh, bands at 1 k-point): 2.5 min on 16 vCPUs (Intel Xeon).", "r²SCAN single point, 2 runs (9 atoms): 10 s (3×3×3 k-mesh) and 15 s (5×5×5 k-mesh) on 4 vCPUs (AMD EPYC).", "r²SCAN single point with band energies, 2 runs (9 atoms, 3×3×3 k-mesh): 11 s (bands at 10 k-points) and 17 s (bands at 37 k-points) on 4 vCPUs (AMD EPYC).", "Together these used 62 vCPU-minutes."]}}